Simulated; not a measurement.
{"formula": "LaAgW2O8", "space_group": "C2/m", "property": "surface energy and band edges", "of": {"face": "(1 1 -1)", "termination": "O, with O at 0.58 Å beneath it as cut"}, "method": {"name": "r²SCAN on a slab, with HSE06 for the band edges that are marked so", "program": "dft", "known_error": "In our tests on ten faces, ionisation energies were on average 0.4 eV off in HSE06 and 0.8 in r²SCAN, and up to 1.1 and 1.7 too low (MgO), and seven faces' affinities 0.3 and 0.4 eV off on average, and up to 0.9 and 1.2; the surface energy is untested."}, "notes": ["The cut isn't flat, but goes round some atoms.", "The cut breaks 7.4 Ag–O (2.70 Å) and 7.4 La–O (2.46 to 2.50 Å) bonds per nm², besides 3.7 Ag–O (2.94 Å) contacts, for the two new faces together.", "The slab is bare and stoichiometric. A learned potential (PET-OMat) chose its cut and starting positions, from which r²SCAN relaxed it, with its middle held. A reconstruction may have been missed.", "The values leave out spin–orbit coupling.", "The remaining notes are on the crystal's structure and ground state.", "r²SCAN puts Cu's and Ag's filled d levels too high, so such a compound's gap is typically 0.8 to 1.5 eV too narrow, and can close."], "structure": {"cell": {"a": 10.297, "b": 11.145, "c": 7.402, "beta": 128.67}, "sites": [["Ag", "4i", 0.197, 0, 0.5143], ["La", "4g", 0, 0.1983, 0], ["W", "4h", 0, 0.3389, 0.5], ["W", "4i", 0.2892, 0, 0.0262], ["O", "4i", 0.0609, 0, 0.8595], ["O", "4i", 0.4817, 0, 0.6635], ["O", "8j", 0.0516, 0.2416, 0.3652], ["O", "8j", 0.1799, 0.3765, 0.095], ["O", "8j", 0.2204, 0.3799, 0.756]], "relaxed_in": "r²SCAN", "starting_structure": "a guess, made by putting other elements into another crystal's structure, and relaxing or resizing it with learned potentials", "slab": {"atoms": 72, "thickness_A": 18.4, "surface_cell": {"a": 7.59, "b": 8.05, "gamma": 117.7}}}, "values": {"surface_energy_J_per_m2": 0.64, "ionisation_energy_eV": 7.58, "electron_affinity_eV": 4.33, "ionisation_energy_hse06_eV": 8.43, "electron_affinity_hse06_eV": 3.96, "gap_at_face_eV": 3.25, "tensile_surface_stress_averaged_over_directions_N_per_m": 1.0, "outer_atoms_move_out_from_slab_middle_A": {"O": 0.12}}, "ground_state": {"method": "r²SCAN", "program": "dft", "energy_above_hull_meV_per_atom": 0, "magnetic_order": "none"}, "notes_on_the_results": {"notes": ["Another cut of this face gives 0.64 J/m²."]}, "run_times": {"this_property": ["The learned potential PET-OMat, first guess at the structure, which DFT may not use (24 atoms): 11 s on 4 vCPUs (AMD EPYC).", "The learned potential PET-OMat, screening and relaxations of candidate slabs, 4 runs: from 2.5 min (at most 128 atoms, 1 face) to 18 min (at most 128 atoms, 14 faces) on 16 vCPUs, summing to 30 min.", "r²SCAN relaxation in a fixed cell, 8 runs (cell with vacuum): from 17 s (48 atoms, 6 k-points, 7 steps) to 87 s (72 atoms, 9 k-points, 8 steps) on 16 vCPUs, summing to 6.6 min.", "r²SCAN single point, 11 runs (cell with vacuum): from 5 s (48 atoms, 4 k-points) to 49 s (72 atoms, 9 k-points) on 16 vCPUs, summing to 3.0 min.", "r²SCAN single point, 4 runs: from 16 s (24 atoms, 36 k-points) to 31 s (48 atoms, 4 k-points, cell with vacuum) on 4 vCPUs (Intel Xeon), summing to 1.7 min.", "r²SCAN single point with band energies, 4 runs (72 atoms, 9 k-points, bands at 20 k-points, cell with vacuum): 36 to 96 s each on 16 vCPUs, summing to 4.0 min.", "r²SCAN single point with band energies, 2 runs (24 atoms, bands at 1 k-point): 11 s (16 k-points) and 12 s (3×3×3 k-mesh) on 4 vCPUs (Intel Xeon).", "HSE06 single point with band energies (24 atoms, 16 k-points, bands at 1 k-point): 11 s on 16 vCPUs (AMD EPYC).", "HSE06 single point, 4 runs (48 atoms, 4 k-points, cell with vacuum): 29 s to 2.0 min each on 16 vCPUs, summing to 3.7 min.", "Together these used 13 vCPU-hours.", "These runs were for 4 cuts of its faces together."]}}